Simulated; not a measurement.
{"formula": "Sr3GeO5", "space_group": "P4/ncc", "property": "point defect", "of": {"defect": "O vacancy", "site": ["O", "4c", 0.25, 0.25, 0.2079]}, "method": {"name": "DD-RSH-CAM supercell at one k-point, with the atoms held where r²SCAN left them after a search in PBEsol, and corrected for its size", "program": "VASP 6.6.1, with our DFT code for the band gap and the permittivities, and pydefect 0.10.1 for the correction", "known_error": "Seven anion vacancies' levels were 0.2 eV from measured ones on average."}, "notes": ["In our tests on nine oxides of Zn, Cd or main-group metals, DD-RSH-CAM's gap was always wider than the measured one, by 0.7 eV on average. So this gap may be too wide, and levels may lie nearer one edge or both than is given.", "The remaining notes are on the crystal's structure and ground state.", "The gap in r²SCAN is typically 20 to 30% too narrow, by our tests."], "caution": "Some of these results are doubtful; see the notes after them.", "values": {"host_band_gap_eV": 6.31, "stable_charges": [2, 1, 0], "further_charges_may_be_stable": true, "transition_levels": [{"charges": "+2/+1", "above_valence_band_eV": 3.92, "below_conduction_band_eV": 2.39}, {"charges": "+1/0", "above_valence_band_eV": 5.15, "below_conduction_band_eV": 1.16}]}, "structure": {"origin_choice": 2, "cell": {"a": 7.073, "c": 11.117}, "sites": [["Sr", "4c", 0.25, 0.25, -0.0114], ["Sr", "8f", 0.0559, 0.9441, 0.25], ["Ge", "4b", 0.75, 0.25, 0], ["O", "4c", 0.25, 0.25, 0.2079], ["O", "16g", 0.163, 0.5755, 0.4023]], "relaxed_in": "r²SCAN", "starting_structure": "a calculated one from the Materials Project"}, "ground_state": {"method": "r²SCAN", "program": "our DFT code", "energy_above_hull_meV_per_atom": 6, "magnetic_order": "none"}, "notes_on_the_results": {"notes": ["Charges from +2 to 0 were calculated, in a supercell of 72 atoms whose images lie 10.0 Å apart. There, at one mean-value k-point, away from Γ, VASP relaxed seven defect structures with PBEsol, and then, with r²SCAN, the best at each charge that the defect held. A relaxation stops, often at its first step in the second functional, once it is predicted to gain under 4 meV more in the first or 8 meV in the second, and that gain is counted. One that runs out of steps may have up to 50 meV left. The size correction (after Kumagai and Oba) uses a static permittivity of 11.0 to 14.0 by axis. Of two sites it is on the one that is lowest at a charge of +2, by 2.63 eV in PBEsol. Its other charges were started only there, and on another site its levels may differ.", "VASP then ran DD-RSH-CAM on three of the defect's structures and on the perfect cell, with the atoms held. Those are the states that were stable in r²SCAN or might become so, and the hybrid hasn't tested any other charge. The valence-band top is the perfect cell's highest level, moved by r²SCAN's step from its k-point to the true top, and the gap of 6.3 eV is DD-RSH-CAM's by our DFT code. DD-RSH-CAM's share of exact exchange falls from 100% at short range to 30% at long range, which is the inverse of the crystal's electronic permittivity, and is half way between at 0.3 Å.", "As the Fermi level rises through the gap, the defect's charge goes from +2 to +1, then 0. (+2/+1) lies 3.92 eV above the valence-band top and 2.39 eV below the conduction-band bottom. (+1/0) lies 5.15 eV above the valence-band top and 1.16 eV below the conduction-band bottom. No negative state was found to be stable in the gap.", "Counting from the valence-band top, the study from r²SCAN's energies, in HSE06's gap of 4.6 eV, has (+2/+1) at 2.91 eV; (+1/0) at 4.09 eV. That puts (+2/+1) 1.72 eV and (+1/0) 0.54 eV below HSE06's conduction-band bottom.", "At a charge of +2, its 5 nearest Sr (at first 2.44 to 2.60 Å away) move about 0.3 Å outwards. At a charge of +1, with one unpaired electron and 56% of the atoms' spin on five Sr, its 5 nearest Sr (at first 2.44 to 2.60 Å away) move about 0.2 Å outwards. At a charge of 0, its 5 nearest Sr (at first 2.44 to 2.60 Å away) move about 0.15 Å outwards.", "No run was made at a negative charge, since the search stops where PBEsol shows no level of the defect's own for more electrons, so such a state isn't ruled out.", "The remaining notes are on the crystal's structure and ground state.", "The crystal's relaxation moved far from the starting structure."]}, "run_times": {"this_property": ["Our DFT code, r²SCAN DFPT permittivity and Born charges with their ground state (36 atoms, 16 k-points, further k-points of its own for the field's response): 42 s on 16 vCPUs (AMD EPYC).", "Our DFT code, RPA@r²SCAN dielectric matrix at one q-point with its ground state (36 atoms, 2 k-points, 2,320 empty bands, 100 eV screening cutoff): 5.5 min on 16 vCPUs (Intel Xeon).", "Our DFT code, DD-RSH-CAM single point (36 atoms, 18 k-points): 4.3 min on 16 vCPUs (Intel Xeon).", "Our DFT code, DD-RSH-CAM's screened stand-in single point with band energies (36 atoms, 18 k-points, bands at 1 k-point): 99 s on 16 vCPUs (AMD EPYC).", "Our DFT code, r²SCAN single point (36 atoms, 16 k-points): 11 s on 4 vCPUs (AMD EPYC).", "Our DFT code, HSE06 single point with band energies (36 atoms, 18 k-points, bands at 1 k-point): 2.1 min on 16 vCPUs (AMD EPYC).", "Our DFT code, r²SCAN single point with band energies (36 atoms, 32 k-points, bands at 4 k-points): 17 s on 4 vCPUs (AMD EPYC).", "Our DFT code, r²SCAN DFPT Γ-point phonons, permittivity and Born charges with their ground state (36 atoms, 16 k-points, further k-points of its own for the field's response): 82 s on 16 vCPUs (AMD EPYC).", "pydefect, finite-size charge corrections, 9 runs: 2 to 3 s each on 4 vCPUs, summing to 21 s.", "Its runs, timed or not, include those on the perfect crystal, and the semilocal search for the defect's structures."]}}